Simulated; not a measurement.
{"formula": "As2SeS2", "space_group": "P2_1/c", "property": "point defect", "of": {"defect": "Sn on As's site", "site": ["As", "4e", 0.2881, 0.673, 0.9833]}, "method": {"name": "r²SCAN+rVV10 supercell at one k-point, searched from several starting structures in PBEsol, corrected for its size, and set against HSE06's band edges", "program": "VASP 6.6.1, with our DFT code for the band edges and the permittivity, and pydefect 0.10.1 for the correction", "known_error": "Twenty donors' levels were 0.15 eV from measured ones on average, but the seven deeper than 0.1 eV were 0.4 off and the worst 1.4; formation energies were 0.5 eV off for Schottky and Frenkel pairs, nearly all in halides, and a like calculation of neutral oxygen vacancies was 0.8 eV off."}, "notes": ["The remaining notes are on the crystal's structure and ground state.", "The gap in r²SCAN+rVV10 is typically 20 to 30% too narrow, by our tests."], "caution": "Some of these results are doubtful; see the notes after them.", "values": {"host_band_gap_eV": 1.79, "stable_charges": [1, 0, -1], "transition_levels": [{"charges": "+1/0", "above_valence_band_eV": 0.31, "below_conduction_band_eV": 1.49}, {"charges": "0/-1", "above_valence_band_eV": 0.75, "below_conduction_band_eV": 1.04}], "formation_energy_with_fermi_level_at_valence_band_top_eV": {"+1": 0.83, "0": 1.14, "-1": 1.89}, "formation_energy_with_fermi_level_in_mid_gap_eV": 0.99, "growth_for_these_energies": {"favours_the_defect": "most", "chemical_potentials_from_elements_at_0_K_eV": {"Sn": -1.15, "As": -0.12}, "in_equilibrium_with": ["the phases into which the crystal would decompose, in its place", "solid As₂S₃ from the Materials Project", "solid As₄S₄ from the Materials Project", "solid SnS₂ from the Materials Project"]}, "unpaired_electrons": {"+1": 0, "0": 1, "-1": 0}, "capture_of_a_carrier": {"charge_before": 0, "captures": "electron", "zero_phonon_line_eV": 1.04, "relaxation_energy_eV": 0.25, "mean_phonon_energy_meV": 28, "huang_rhys_factor": 8.9, "classical_barrier_to_nonradiative_capture_eV": 0.65, "emission_peak_if_radiative_eV": 0.8, "emission_width_at_300_K_eV": 0.28}}, "structure": {"cell": {"a": 4.483, "b": 9.458, "c": 11.921, "beta": 107.48}, "sites": [["As", "4e", 0.053, 0.1288, 0.2785], ["As", "4e", 0.2881, 0.673, 0.9833], ["Se", "4e", 0.1802, 0.0825, 0.6633], ["S", "4e", 0.0602, 0.7044, 0.5987], ["S", "4e", 0.3688, 0.6313, 0.3831]], "relaxed_in": "r²SCAN+rVV10", "starting_structure": "a calculated one from the Alexandria database"}, "ground_state": {"method": "r²SCAN+rVV10", "program": "our DFT code", "energy_above_hull_meV_per_atom": 20, "magnetic_order": "none"}, "notes_on_the_results": {"notes": ["Charges from +1 to −1 were calculated, in a supercell of 60 atoms whose images lie 9.5 Å apart. There, at one mean-value k-point, away from Γ, VASP relaxed nine defect structures with PBEsol, and then, with r²SCAN+rVV10, the best at each charge that the defect held. A relaxation stops, often at its first step in the second functional, once it is predicted to gain under 4 meV more in the first or 8 meV in the second, and that gain is counted. One that runs out of steps may have up to 50 meV left. The size correction (after Kumagai and Oba) uses a static permittivity of 7.8 to 15.4 by axis. Of two sites it is on the one that is lowest at a charge of −1, by 0.05 eV in PBEsol. Its other charges were started only there, and on another site its levels may differ.", "Aligned by the mean electrostatic potential, HSE06's valence-band top lies 0.31 eV below r²SCAN+rVV10's, and its conduction-band bottom 0.25 eV above r²SCAN+rVV10's, whose gap is 1.23 eV with the supercell's settings. Unless it is said below, a deep level stays put while those edges move, so its depth changes by that edge's shift.", "At a charge of −1, it has 2 S at 2.54 to 2.56 Å and 1 Se at 2.71 Å, where As had 2 S at 2.26 to 2.29 Å and 1 Se at 2.45 Å, and lies 0.3 Å off the site. At a charge of 0, with one unpaired electron and 43% of the atoms' spin on one Sn and one S, it has 2 S at 2.46 to 2.50 Å and 1 Se at 2.62 Å, where As had 2 S at 2.26 to 2.29 Å and 1 Se at 2.45 Å. At a charge of +1, it has 2 S at 2.40 to 2.51 Å and 2 Se at 2.57 to 3.01 Å, where As had 2 S at 2.26 to 2.29 Å and 1 Se at 2.45 Å.", "These energies put the crystal 12 meV per atom above its competing phases of other formulas, which is within the functional's error, so it is taken as level with them, which narrows the chemical potentials' range or fixes them.", "At a charge of 0 the defect can capture an electron from the conduction-band bottom, which frees 1.04 eV. The atoms then move, by 2.7 amu^½ Å in mass-weighted distance, and give 0.25 eV to phonons, so the emission peaks at 0.80 eV. Of that relaxation, 0.06 eV is the correction for the cell's size, mostly for the ions' polarisation beyond it. The motion and its forces are only those within the cell. By the forces that set off that motion, the phonons' mean energy is 28 meV, and so the Huang–Rhys factor is 8.9. That makes the band 0.19 eV wide at half its height in the cold, and 0.28 eV at 300 K. The two states' parabolas cross 0.65 eV up, which is the classical barrier to capture without light. Any error in HSE06's gap passes into these energies. Stiff modes rule the phonons' mean energy, so the Huang–Rhys factor is a lower bound. In our tests in GaN, this method's emission peaks were 0.15 to 0.9 eV too low.", "The level (+1/0) lies inside r²SCAN's own valence band, and would leave the gap if it moved with that edge to HSE06's. Only the nearest neighbours are listed, so longer bonds may be left out.", "The remaining notes are on the crystal's structure and ground state.", "The crystal lies 20 meV per atom above another structure of this formula, one from our own calculations in space group P2_1/c too but with its atoms arranged differently."]}, "run_times": {"this_property": ["Our DFT code, r²SCAN single point, 2 runs (20 atoms): 12 s (20 k-points) and 32 s (84 k-points) on 4 vCPUs (Intel Xeon 6975P-C).", "Our DFT code, r²SCAN single point with band energies, 2 runs (20 atoms, 20 k-points): 24 s (bands at 19 k-points) and 32 s (bands at 63 k-points) on 4 vCPUs.", "Our DFT code, r²SCAN single point with band energies (20 atoms, 48 k-points, bands at 4 k-points): 7 s on 16 vCPUs (AMD EPYC).", "Our DFT code, HSE06 single point with band energies (20 atoms, 45 k-points, bands at 2 k-points): 4.6 min on 32 vCPUs (AMD EPYC).", "Our DFT code, r²SCAN DFPT Γ-point phonons, permittivity and Born charges with their ground state (20 atoms, 48 k-points, further k-points of its own for the field's response): 8 s on one H100 GPU.", "pydefect, finite-size charge corrections, 17 runs: 2 to 3 s each on 4 vCPUs, summing to 39 s.", "Its runs, timed or not, include those on the perfect crystal, and any on an element, but not those behind its hull of competing phases."]}}